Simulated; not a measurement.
{"formula": "NbSbO4", "space_group": "Pna2_1", "property": "point defect", "of": {"defect": "interstitial Sb"}, "method": {"name": "r²SCAN supercell at one k-point, searched from several starting structures in PBEsol, corrected for its size, and set against HSE06's band edges", "program": "VASP 6.6.1, with our DFT code for the band edges and the permittivity, and pydefect 0.10.1 for the correction"}, "notes": ["Charges from +5 to +1 were calculated, in a supercell of 96 atoms whose images lie 11.1 Å apart. There, at one mean-value k-point, away from Γ, VASP relaxed 19 defect structures with PBEsol, and then, with r²SCAN, the best at each charge that the defect held. A relaxation stops, often at its first step in the second functional, once it is predicted to gain under 4 meV more in the first or 8 meV in the second, and that gain is counted. One that runs out of steps may have up to 50 meV left. The size correction (after Kumagai and Oba) uses a static permittivity of 28 to 127 by axis.", "The remaining notes are on the crystal's structure and ground state.", "The gap in r²SCAN is typically 20 to 30% too narrow, by our tests."], "caution": "Some of these results are doubtful; see the notes after them.", "structure": {"cell": {"a": 5.567, "b": 4.93, "c": 11.915}, "sites": [["Nb", "4a", 0.1066, 0.014, 0], ["Sb", "4a", 0.0405, 0.4521, 0.253], ["O", "4a", 0.0768, 0.7025, 0.4361], ["O", "4a", 0.138, 0.2188, 0.5373], ["O", "4a", 0.1474, 0.8343, 0.8359], ["O", "4a", 0.1729, 0.1667, 0.1462]], "relaxed_in": "r²SCAN", "starting_structure": "a measured one from the Crystallography Open Database"}, "values": {"host_band_gap_eV": 3.73, "stable_charges": [5, 3, 1], "further_charges_may_be_stable": true, "transition_levels": [{"charges": "+5/+3", "above_valence_band_eV": 1.4, "below_conduction_band_eV": 2.33}, {"charges": "+3/+1", "above_valence_band_eV": 2.99, "below_conduction_band_eV": 0.74}], "formation_energy_with_fermi_level_at_valence_band_top_eV": {"+5": -6.69, "+4": -4.93, "+3": -3.9, "+2": -0.56, "+1": 2.07}, "formation_energy_with_fermi_level_in_mid_gap_eV": 1.69, "growth_for_these_energies": {"favours_the_defect": "most", "chemical_potentials_from_elements_at_0_K_eV": {"Sb": 0.0}, "in_equilibrium_with": ["elemental Sb"]}, "opposite_growth": {"chemical_potentials_from_elements_at_0_K_eV": {"Sb": -1.33}, "in_equilibrium_with": ["solid Nb₂O₅ from the Materials Project", "solid SbO₂ from the Materials Project"], "adds_to_formation_energy_eV": 1.33}}, "ground_state": {"method": "r²SCAN", "program": "our DFT code", "energy_above_hull_meV_per_atom": 0, "magnetic_order": "none"}, "notes_on_the_results": {"notes": ["Aligned by the mean electrostatic potential, HSE06's valence-band top lies 0.42 eV below r²SCAN's, and its conduction-band bottom 0.38 eV above r²SCAN's, whose gap is 2.92 eV with the supercell's settings. These values leave out spin–orbit coupling, which narrows the ground state's gap by 0.02 eV. Unless it is said below, a deep level stays put while those edges move, so its depth changes by that edge's shift.", "The level (+5/+3) takes more than one electron at once (negative U), and there the charge +4 lies 0.36 eV higher. The level (+3/+1) takes more than one electron at once (negative U), and there the charge +2 lies 0.36 eV higher. It isn't known whether the defect can turn negative.", "At a charge of +3, it has 3 O at 2.01 Å, and one Sb atom has moved 1.5 Å away from it. At a charge of +1, it has 3 O at 2.07 to 2.41 Å, and one Sb atom has moved 1.6 Å away from it. At a charge of +5, it has 6 O at 1.91 to 2.05 Å.", "At a charge of +5 the defect can capture an electron from the conduction-band bottom, which frees 1.97 eV. Its luminescence isn't settled, since with the atoms held the charge of +4 didn't stay on the defect, so these numbers are only for information. The atoms then rearrange, by 50.2 amu^½ Å in mass-weighted distance, and give 1.28 eV to phonons, so the emission peaks at 0.68 eV. Of that relaxation, 0.30 eV is the correction for the cell's size, mostly for the ions' polarisation beyond it. The motion and its forces are only those within the cell. An atom moves by 1.5 Å or more, so that distance is too long if a like site lies nearer. By the forces that set off that motion, the phonons' mean energy is 26 meV, and so the Huang–Rhys factor is 50. That makes the band 0.43 eV wide at half its height in the cold, and 0.63 eV at 300 K. The two states' parabolas cross 0.09 eV up, which is the classical barrier to capture without light. Any error in HSE06's gap passes into these energies. This capture is at the level (+5/+4), 1.76 eV above the valence-band top and 1.97 eV below the conduction-band bottom. That isn't among the levels above, since the state at a charge of +4 misses being stable by 0.36 eV where it comes nearest. In that state, with one unpaired electron and 41% of the atoms' spin on two Sb and one O, it has 3 O at 1.96 to 2.00 Å, and one Sb atom has moved 1.4 Å away from it.", "At a charge of +5 the correction for the cell's size is 1.6 eV. It takes the charge as a point, and hasn't been tested here at so high a charge, so what rests on that state is less sure than usual.", "These further numbers aren't settled. With a calculated band mass of 3.6 free-electron masses, a hydrogen-like model would bind the electron at a charge of 0 by roughly 0.018 eV.", "No charge more negative than +1 was calculated. The defect may rearrange again to take more carriers, so which of those are stable isn't known.", "These numbers aren't settled, and are only for information. With the Fermi level at the valence-band top, the formation energy came out at 5.78 eV or less at a charge of 0. A bound isn't a run's energy, but that of the next charge with a weakly bound carrier added.", "O₂ is taken as no richer than at 1000 K and 1 bar, and all else is at 0 K. With the Fermi level less than 1.34 eV above the valence-band top its energy is below zero, so it would form until it had pushed the Fermi level back.", "The size correction reaches 1.6 eV, so the energy at a charge of +5 is less sure. Each charge's spin was chosen at a k-point that splits degenerate levels, and in PBEsol unless another came close there, so a higher one may be the true one. Only its likeliest places were calculated, so a lower one may have been missed. Only the nearest neighbours are listed, so longer bonds may be left out. In such a compound of Nb, HSE06's gap may be too wide as well as too narrow, and the levels' depths err with it. The edges' error also passes into the formation energies of charged states, and of those with a shallow or localised carrier."], "on_the_method": {"known_error": "This sort of defect wasn't checked systematically, but donors' levels deeper than 0.1 eV were 0.4 eV from measured ones on average, and anion vacancies' 0.6 eV; formation energies were 0.5 eV off for Schottky and Frenkel pairs, nearly all in halides, and a like calculation of neutral oxygen vacancies was 0.8 eV off."}}, "run_times": {"this_property": ["Our DFT code, r²SCAN single point (24 atoms, 24 k-points): 15 s on 4 vCPUs (AMD EPYC).", "Our DFT code, HSE06 single point (24 atoms, 24 k-points): 84 s on 16 vCPUs (AMD EPYC).", "Our DFT code, HSE06 single point with band energies (24 atoms, 24 k-points, bands at 1 k-point): 95 s on 16 vCPUs (AMD EPYC).", "Our DFT code, r²SCAN single point with band energies (24 atoms, 64 k-points, bands at 4 k-points): 27 s on 4 vCPUs (AMD EPYC).", "Our DFT code, r²SCAN DFPT Γ-point phonons, permittivity and Born charges with their ground state (24 atoms, 24 k-points, further k-points of its own for the field's response): 3.2 min on 16 vCPUs (Intel Xeon).", "Our DFT code, r²SCAN DFPT Γ-point phonons with their ground state (24 atoms, 120 k-points): 7.3 min on 16 vCPUs (Intel Xeon).", "pydefect, finite-size charge corrections, 26 runs: 2 to 4 s each on 4 vCPUs (AMD EPYC), summing to 61 s.", "Its runs, timed or not, include those on the perfect crystal, and any on an element, but not those behind its hull of competing phases."]}}